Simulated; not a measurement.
{"formula": "Ca2Ga5Sn", "space_group": "Cmcm", "property": "Mössbauer parameters", "of": {"nucleus": "119Sn"}, "method": {"name": "r²SCAN", "program": "dft", "known_error": "In our tests its isomer shifts missed 27 measured ones by 0.12 mm/s on average, and its splittings were typically a quarter off, and too large for tin(II)."}, "notes": ["The parameters are for atoms at rest. Velocities are for the γ ray of 23.87 keV. The splitting has the sign of eQVzz, for the excited level's tabulated quadrupole moment Q of −132 mb (Stone, IAEA, INDC(NDS)-0833, 2021).", "The isomer shift is against CaSnO₃ or SnO₂, from the density at the nucleus by a straight line that is fitted to the measured shifts of 27 sites. How well it ranks similar crystals hasn't been tested.", "Spin–orbit coupling is left out, which can move the gradients at and beside Sn. In our tests it moved some heavy elements' by next to nothing, and Bi's in Bi₂Se₃ by over half."], "values": {"sites": {"Sn": {"isomer_shift_mm_per_s": 1.85, "quadrupole_splitting_mm_per_s": 0.98, "Vzz_1e21_V_per_m2": -11.8, "asymmetry": 0.07, "Vzz_axis": "along a"}}}, "structure": {"cell": {"a": 4.432, "b": 18.008, "c": 8.844}, "sites": [["Ca", "4a", 0, 0, 0], ["Ca", "4c", 0, 0.2016, 0.25], ["Ga", "4c", 0, 0.4154, 0.25], ["Ga", "8f", 0, 0.1898, 0.6066], ["Ga", "8f", 0, 0.3492, 0.5051], ["Sn", "4c", 0, 0.5641, 0.25]], "relaxed_in": "r²SCAN", "starting_structure": "a calculated one from the Alexandria database"}, "ground_state": {"method": "r²SCAN", "program": "dft", "energy_above_hull_meV_per_atom": 59, "magnetic_order": "none"}, "notes_on_the_results": {"notes": ["By Löwdin's projections, Sn's valence shell holds 1.25 s and 3.00 p electrons, of which the p orbital along the axis of Vzz holds 1.18 electrons, and the two across it 0.91 each on average. These counts move charge from anions to cations, so they compare only between sites with like neighbours, and to about 0.03 electron. In our tests such counts followed large changes of a gradient, but not always those of about 10%. In a few test crystals an s electron was worth about +3.6 mm/s of shift, and a p electron −0.4."]}, "run_times": {"this_property": ["r²SCAN single point with electric field gradients, 2 runs (16 atoms): 20 s (270 k-points) and 33 s (600 k-points) on 16 vCPUs (AMD EPYC).", "r²SCAN single point (16 atoms, 270 k-points): 21 s on 16 vCPUs (AMD EPYC).", "Together these used 20 vCPU-minutes."]}}